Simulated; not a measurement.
{"molecule": "IrI4", "what": "The cross section and rate for the ionisation of iridium tetraiodide by electrons, with its polarisability, in the gas", "formula": "I4Ir", "about": "Each species is calculated as one molecule in vacuum, in its lowest form found. Molecules are chosen to fill series, and some have never been made.", "series": ["The ions of MI4, in the gas", "The ions of IrX4, in the gas", "The ions of IrIₙ, in the gas"], "method": {"structure": "The lowest form found of the neutral, a doublet, from starts that the learned potential OrbMol-v2 proposed. It was relaxed in ωB97X-D3(BJ), in PySCF.", "cross_section": "The binary-encounter-Bethe (BEB) model of Kim and Rudd (Phys. Rev. A 50, 3954), a formula with no fitted constant, on the binding and kinetic energies of Hartree–Fock orbitals from PySCF 2.15.1. Those are in def2-TZVP. The level with the largest share (56%) of the orbital that ωB97X-D3(BJ)'s ion lacks is moved to ωB97M-V's vertical ionisation energy, as is any that lies above that, and the others keep Hartree–Fock's energies, which are often too deep. The rates depend strongly on those levels, so they're rougher than the peak. It's the total over all the ions that a collision gives, but leaves out excitation followed by autoionisation. Orbitals of like energies are listed together. Atoms beyond Ne have that basis uncontracted, and SBKJC core potentials, after Huo and Kim (Chem. Phys. Lett. 319, 576). Ionisation from those cores is left out.", "on_G₀W₀'s_levels": "The same sum, on ωB97X-D3(BJ)'s orbitals in that basis, with their binding energies from PySCF's G₀W₀ (density-fitted, by analytic continuation), and with no level moved. Each estimates a band of the photoelectron spectrum, without spin–orbit coupling, though beyond about 20 eV a real band often breaks up into satellites. Levels that DFT puts deeper than 40 eV only keep DFT's energies, and are marked so. A level's make-up is Löwdin's, in the free atoms' orbitals. Each spin has levels of its own, which only roughly stand for the ion's multiplets.", "dipole_and_polarisability": "ωB97M-V without its VV10 term, in PySCF, with all electrons in x2c-TZVPPall and diffuse functions. The polarisability is the electronic part alone, from the dipole in small static fields."}, "checks_against_measurements": ["On 1 measured peak cross section of a transition metal's compound, BEB on Hartree–Fock's levels is off by 0.30 Å² (2.0%), but that is too few to judge. BEB on G₀W₀'s levels is off by 9.7%.", "The rates, and the cross sections away from the peak, aren't checked.", "On 23 measured first photoelectron bands of transition metals' compounds (mostly closed shells), G₀W₀ is off by a mean of 0.25 eV (2.6%) and at most 0.7 eV, which passes the limit of 5% that was set beforehand. Their deeper levels aren't checked.", "On 16 measured polarisabilities (of hydrides, halides, three metallocenes and OsO4), ωB97M-V is off by a mean of 0.31 Å³ (3.6%), which passes the limit of 6% that was set beforehand, as do its trends. It had no case like this one, so this counts as unchecked."], "doubts": ["Some of these results are doubtful; see the notes after them."], "vertical_ionisation_energy_eV": {"ωB97M-V": 8.45, "PBE0-D3(BJ)": 8.11, "r²SCAN-D4": 7.9, "B2GP-PLYP-D3(BJ)": 7.85, "CCSD(T)": 8.12}, "Hartree–Fock_orbitals_[binding_eV,kinetic_eV,electrons]": [[9.6, 21.0, 1, "moved to the ionisation energy"], [9.9, 18.3, 2], [9.9, 22.9, 2], [10.0, 14.4, 2], [10.1, 18.2, 1], [10.2, 14.4, 1], [10.2, 22.0, 1], [10.5, 19.5, 1], [11.4, 13.3, 3], [11.4, 15.3, 1], [12.0, 14.2, 1], [12.0, 16.1, 1], [12.4, 20.1, 1], [13.3, 24.3, 1], [13.5, 20.7, 1], [13.5, 27.9, 1], [14.1, 15.3, 1], [14.6, 41.5, 1], [14.9, 31.2, 1], [15.4, 45.9, 2], [16.0, 50.2, 2], [16.7, 51.0, 1], [24.5, 11.7, 3], [24.7, 12.5, 3], [25.5, 10.2, 2], [68.3, 60.5, 3], [71.0, 60.1, 3], [117.2, 45.8, 2]], "BEB_cross_section_Å²": {"10 eV": 0.238, "12 eV": 2.33, "15 eV": 6.62, "20 eV": 12.9, "30 eV": 19.9, "50 eV": 24.3, "70 eV": 24.2, "100 eV": 22.4, "200 eV": 16.7, "500 eV": 9.35, "1000 eV": 5.56}, "its_peak": {"eV": 58, "Å²": 24.5}, "BEB_rate_coefficient_for_Maxwellian_electrons_m³_per_s": {"kT = 2 eV": {"value": 1.2e-15, "with_the_methods'_highest_and_lowest_ionisation_energies": [1.2e-15, 1.3e-15]}, "kT = 3 eV": {"value": 8.4e-15, "with_the_methods'_highest_and_lowest_ionisation_energies": [8.4e-15, 8.8e-15]}, "kT = 5 eV": {"value": 4.8e-14, "with_the_methods'_highest_and_lowest_ionisation_energies": [4.8e-14, 4.9e-14]}, "kT = 10 eV": {"value": 2.1e-13, "with_the_methods'_highest_and_lowest_ionisation_energies": [2.1e-13, 2.1e-13]}}, "on_G₀W₀'s_levels": {"G₀W₀_levels_[binding_eV,kinetic_eV,electrons,make-up]": [[8.5, 30.8, 2, "73% I 5p, 26% Ir 5d"], [8.8, 29.3, 2, "75% I 5p, 25% Ir 5d"], [8.9, 29.8, 1, "74% I 5p, 26% Ir 5d"], [9.3, 14.8, 2, "100% I 5p"], [9.5, 14.9, 3, "99% I 5p"], [9.6, 16.9, 1, "96% I 5p"], [10.4, 15.1, 1, "91% I 5p"], [10.6, 13.7, 3, "95% I 5p"], [11.1, 14.9, 2, "96% I 5p"], [11.8, 28.1, 1, "52% I 5p, 46% Ir 5d"], [12.2, 37.2, 2, "66% Ir 5d, 32% I 5p"], [12.3, 32.6, 1, "50% I 5p, 45% Ir 5d"], [12.4, 39.9, 2, "71% Ir 5d, 28% I 5p"], [12.5, 34.4, 1, "49% Ir 5d, 46% I 5p"], [12.6, 23.8, 2, "60% I 5p, 22% Ir 5d"], [12.7, 28.0, 1, "50% I 5p, 36% Ir 5d"], [12.8, 41.9, 1, "72% Ir 5d, 26% I 5p"], [13.1, 24.8, 1, "55% I 5p, 27% Ir 5d"], [21.1, 12.1, 5, "94% I 5s"], [21.3, 12.4, 1, "94% I 5s"], [21.8, 10.2, 2, "81% I 5s"], [61.8, 60.7, 6, "99% Ir 5p", "DFT's"], [105.0, 46.8, 2, "98% Ir 5s", "DFT's"]], "BEB_cross_section_Å²": {"10 eV": 1.02, "12 eV": 3.99, "15 eV": 9.54, "20 eV": 16.6, "30 eV": 24.6, "50 eV": 28.9, "70 eV": 28.5, "100 eV": 26.2, "200 eV": 19.3, "500 eV": 10.7, "1000 eV": 6.35}, "its_peak": {"eV": 55, "Å²": 29.1}, "BEB_rate_coefficient_for_Maxwellian_electrons_m³_per_s": {"kT = 2 eV": 1.9e-15, "kT = 3 eV": 1.2e-14, "kT = 5 eV": 6.5e-14, "kT = 10 eV": 2.7e-13}, "agreement": "Its first level, at 8.43 eV, is 2% below ωB97M-V's vertical ionisation energy without its spin–orbit shift. Its peak is 19% above that on Hartree–Fock's levels, and its rate at kT = 3 eV is 48% above theirs."}, "in_ωB97M-V": {"dipole_moment_D": 0.31, "mean_polarisability_Å³": 29.7}, "atoms_in_ωB97X-D3(BJ)_Å": "Ir 0.000 0.000 0.000; I -0.398 1.913 -1.525; I -0.757 0.929 2.203; I 2.465 0.130 0.220; I -0.288 -1.959 -1.540", "notes_on_the_results": {"doubts": ["In ωB97M-V, IrI4⁺ at the neutral's structure is a mixture of spins (⟨S²⟩ is 0.33, against 0.00 for a pure singlet), and no energy is corrected for that."]}, "run_times": ["ωB97X-D3(BJ) relaxations of a neutral species, with its vibrations, and its single points in four functionals and with spin–orbit coupling, and its ions at that structure, its Hartree–Fock orbitals and its dipole in small fields, in PySCF (5 atoms): 3,251 s on 16 vCPUs (AMD EPYC).", "ωB97X-D3(BJ) single points of a neutral and its cation, with the neutral's Hartree–Fock orbitals and G0W0 levels, in PySCF (5 atoms): 483 s on 16 vCPUs (AMD EPYC)."]}